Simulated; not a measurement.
{"formula": "LuNi4Au", "space_group": "F-43m", "property": "magnetic ordering temperature, exchange couplings and magnons", "method": {"name": "r²SCAN linear response, with a classical Monte Carlo", "program": "The DFT code and UppASD 6.0.2"}, "notes": ["The spins are turned slightly, with all the electrons free to relax, and the energy is mapped on E = −Σ J e·e over pairs of unit vectors, so a positive J favours parallel spins.", "The Curie–Weiss temperature is much rougher than an ordering temperature, and can have the wrong sign where couplings compete.", "A coupling's neighbours are the number of such pairs that an atom of its first site has, on average.", "The values leave out spin–orbit coupling."], "caution": "Some of these results are doubtful; see the notes after them.", "values": {"curie_temperature_K": null, "mean_field_temperature_K": 197, "curie_weiss_temperature_K": 197, "model_keeps_the_order": true, "magnon_bandwidth_meV": 497, "mean_spins_with_what_they_induce_μB": {"Ni": 0.33}, "chief_couplings": [{"pair": "Ni–Ni", "distance_Å": 2.41, "neighbours": 3, "J_meV": 9.5}, {"pair": "Ni–Ni", "distance_Å": 2.44, "neighbours": 3, "J_meV": 6.9}, {"pair": "Ni–Ni", "distance_Å": 4.2, "neighbours": 12, "J_meV": 1.1}, {"pair": "Ni–Ni", "distance_Å": 4.85, "neighbours": 6, "J_meV": -1.4}, {"pair": "Ni–Ni", "distance_Å": 4.85, "neighbours": 6, "J_meV": 0.0}, {"pair": "Ni–Ni", "distance_Å": 6.4, "neighbours": 12, "J_meV": 0.28}, {"pair": "Ni–Ni", "distance_Å": 7.27, "neighbours": 18, "J_meV": {"from": -1.1, "to": 0.4}}]}, "structure": {"cell": {"a": 6.855}, "sites": [["Lu", "4a", 0, 0, 0], ["Ni", "16e", 0.6242, 0.6242, 0.6242], ["Au", "4c", 0.25, 0.25, 0.25]], "relaxed_in": "r²SCAN", "starting_structure": "a calculated one from the Materials Project"}, "ground_state": {"method": "r²SCAN", "program": "dft", "energy_above_hull_meV_per_atom": 4, "magnetic_order": "ferromagnetic"}, "notes_on_the_results": {"notes": ["In this calculation it is a metal.", "All of one atom's couplings add up to: Ni +51.0 meV. The model fades them out between 12 and 24 Å, and each sum is of the faded ones, though the chief couplings are given whole.", "This order isn't quite stable in the model, but cooling it in UppASD finds nothing that is lower by a thousandth of its energy.", "In a classical Monte Carlo (UppASD) it orders at 101 K, against 197 K in mean field. In two directions or three the order has next to no stiffness against a slow twist, since its couplings are weak there, or cancel. The Monte Carlo's figure then rests on what little holds the order together, and on the shape of the sample that was simulated, so it isn't given as a value. Whether and where the real crystal orders would also depend on quantum fluctuations and on the anisotropy, which is left out.", "The magnons are from linear spin-wave theory without anisotropy, and the long waves depend too much on distant couplings to be settled. The higher magnons would be broadened by the electrons' spin flips. The model holds these small moments at a fixed size, so its magnons may be far off.", "The response is on a k-mesh of 1,000 points, with a smearing of 0.1 eV.", "A metal's distant couplings converge slowly. In our test on 142 metals of up to 16 atoms, by the force theorem, a k-mesh 1.5 times as fine, with the couplings faded out by 36 Å, changed the mean-field temperature by a median 1%. It changed those stiffnesses and magnon speeds that we would give as values by a median 3%, and one in ten by over 14%, and it reversed the order's stability against small turns in 9 of the metals.", "The remaining notes are on the crystal's structure and ground state.", "DFT often gives a metal weak moments that the real one lacks, so this one's may not be real."]}, "run_times": {"this_property": ["r²SCAN single point (6 atoms, 6×6×6 k-mesh, spin-polarised, light settings): 8 s on 4 vCPUs (AMD EPYC).", "r²SCAN single point with exchange couplings (6 atoms, 10×10×10 k-mesh, spin-polarised): 4.4 min on 8 vCPUs (Intel Xeon).", "UppASD, classical Heisenberg Monte Carlo temperature scan with the model's ground state and spin waves (4 spins and 5,720 couplings per cell, supercells of some thousands of spins): 12 min on 4 vCPUs (Intel Xeon).", "Together these used 82 vCPU-minutes."]}}